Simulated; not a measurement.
{"formula": "Cs3K2CeF9", "space_group": "P-3m1", "property": "relaxed structure and formation energy", "method": {"name": "r²SCAN", "program": "dft", "known_error": "On oxides and halides in our tests, it missed measured formation enthalpies by 0.07 eV per atom and volumes by 1% on average. Its competing phases and elements may have used any of our builds. Put on one zero, their energies agreed within 0.13 meV per atom in nine of ten, but about one magnetic run in fifty ended in another state."}, "notes": ["A learned potential took the relaxation's first steps, and DFT finished it. No distortion of lower symmetry was looked for, except any that an order of spins or orbitals brings, so the crystal may be unstable against one.", "The hull is built from a list of measured and predicted phases of these elements, in the same method. Most of those were relaxed by a learned potential and then loosely by DFT, which in a few left the potential's cell as it was.", "A label such as Cs1 counts that element's sites, in the structure's order.", "The formation energy is relative to bcc Cs, bcc K, fcc Ce and F₂ molecules.", "Our list of phases has no other structure of this formula, so none was compared.", "The gap of a halide in r²SCAN is typically 25 to 35% too narrow, by our tests."], "values": {"formation_energy_eV_per_atom": -3.307, "energy_above_hull_meV_per_atom": 39, "cohesive_energy_eV_per_atom": 4.35, "band_gap_eV": 1.68, "gap_is_direct": true, "least_direct_gap_eV": 1.68, "density_g_per_cm3": 3.8, "volume_Å3_per_atom": 22.98, "magnetic_order": "none", "dimensions_of_bonding": 3, "is_polar": false, "nearest_neighbours_Å": {"Ce–F": 2.16, "K–F": 2.52, "Cs–F": 2.88}, "neighbours": {"Cs1": "12 F (6 at 3.40 and 6 at 3.46 Å) [CsF₁₂ cuboctahedron]", "Cs2": "9 F (3 at 2.88 and 6 at 3.53 Å) [3 more F at 4.13 Å]", "K": "6 F (3 at 2.52 and 3 at 2.62 Å) [KF₆ octahedron, angles 85 to 93°]", "Ce": "6 F at 2.16 Å [CeF₆ octahedron]", "F1": "2 K at 2.52 Å (180° apart) and 4 Cs (2 at 2.88 and 2 at 3.40 Å)", "F2": "1 Ce at 2.16 Å, 1 K at 2.62 Å and 3 Cs (1 at 3.46 and 2 at 3.53 Å)"}, "shortest_distances_of_other_pairs_Å": {"Cs–K": 3.67}, "lowest_mixture_of_other_formulas": [{"formula": "Cs3CeF7", "space_group": "Cm", "share_of_atoms": 0.733, "formation_energy_eV_per_atom": -3.498, "structure_is_by_analogy": true}, {"formula": "KF", "space_group": "Fm-3m", "share_of_atoms": 0.267, "formation_energy_eV_per_atom": -2.929, "structure_is_from": "the Materials Project"}], "energy_above_that_mixture_meV_per_atom": 39}, "structure": {"cell": {"a": 6.806, "c": 8.594}, "sites": [["Cs", "1a", 0, 0, 0], ["Cs", "2d", "1/3", "2/3", 0.2445], ["K", "2d", "1/3", "2/3", 0.8173], ["Ce", "1b", 0, 0, 0.5], ["F", "3e", 0.5, 0, 0], ["F", "6i", 0.1465, 0.8535, 0.6512]], "relaxed_in": "r²SCAN", "before_relaxation": {"source": "a calculated one from the Alexandria database", "space_group": "P-3m1", "cell": {"a": 6.915, "c": 8.75}, "sites": [["Cs", "1a", 0, 0, 0], ["Cs", "2d", "1/3", "2/3", 0.243], ["K", "2d", "1/3", "2/3", 0.8162], ["Ce", "1b", 0, 0, 0.5], ["F", "3e", 0.5, 0, 0], ["F", "6i", 0.1457, 0.8543, 0.6486]]}}, "notes_on_the_results": {"notes": ["No moments survive from a start with parallel spins.", "The band gap is direct, at A. The valence bands are as high at Γ, to within 0.01 eV."]}, "run_times": {"relaxation_and_ground_state": ["The learned potential PET-MAD, first guess at the structure, which DFT may not use (15 atoms): 15 s on 4 vCPUs (Intel Xeon).", "r²SCAN single point, 2 runs (15 atoms): 19 s (144 k-points) and 21 s (36 k-points, spin-polarised) on 4 vCPUs (Intel Xeon).", "r²SCAN relaxation (15 atoms, 36 k-points, 5 steps): 21 s on 4 vCPUs (Intel Xeon).", "r²SCAN single point with band energies, 2 runs (15 atoms, 36 k-points): 10 s (bands at 9 k-points) and 15 s (bands at 24 k-points) on 4 vCPUs (Intel Xeon).", "Together these used 6.7 vCPU-minutes."]}}